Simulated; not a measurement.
{"formula": "CsRb2SiF7", "space_group": "P4/mbm", "property": "orbital make-up of the electronic states", "method": {"name": "r²SCAN, with Löwdin's projections of the states", "program": "our DFT code", "known_error": "In our tests on 61 crystals, our DFT code and VASP agreed within 0.05 eV on a centre and 1 point on a share nine times in ten, but another choice of orbitals often changes a share by 10 to 60% of itself, and typically moves a centre by 0.1 eV, or by 0.3 for an early metal's d and 0.7 for a metal's p."}, "notes": ["Our DFT code projects the states on free atoms' orbitals, made orthogonal by Löwdin's method, and our own script averages over energy, so counts and shares are approximate.", "A shell's centre is the mean energy of the middle 80% of its filled states, over all its element's atoms, and its marks are the means around their 10% and 90% points. Its count includes its share of the bonds, so a formally empty shell has one too.", "What a shell has below the lowest energy that is counted, as in the 2s bands of N, O and F, is left out, so its count can be short.", "Energies are from the valence-band top, and states are counted down to −12 eV, or −17 for Cs 5p and Rb 4p. A shell may have gaps between its marks, so its centre is a mean and needn't be a level. Weight in a distant band can pull a mark far out, and the centre too.", "The shares of the highest filled and the lowest empty state are means over any states that are degenerate with them. Those within 0.3 eV can differ, since a flatter band nearby can outweigh that state.", "The empty d shell of Cs isn't projected on, so the other atoms' shares take in part of that weight.", "These states are calculated without spin–orbit coupling, which would split Cs 5p and Rb 4p.", "The remaining notes are on the crystal's structure and ground state.", "The gap of a halide in r²SCAN is typically 25 to 35% too narrow, by our tests."], "caution": "Some of these results are doubtful; see the notes after them.", "structure": {"cell": {"a": 8.031, "c": 5.859}, "sites": [["Cs", "2a", 0, 0, 0], ["Rb", "4h", 0.1935, 0.6935, 0.5], ["Si", "2d", 0, 0.5, 0], ["F", "2b", 0, 0, 0.5], ["F", "4g", 0.1488, 0.6488, 0], ["F", "8k", 0.3948, 0.8948, 0.2068]], "relaxed_in": "r²SCAN", "starting_structure": "a measured one from the Crystallography Open Database"}, "values": {"filled_shells": {"Cs 5p": {"electrons_per_atom": 5.9, "centre_eV": -5.44, "lower_mark_eV": -5.9, "upper_mark_eV": -4.1}, "Rb 4p": {"electrons_per_atom": 6.0, "centre_eV": -8.11, "lower_mark_eV": -8.3, "upper_mark_eV": -7.6}, "Si 3p": {"electrons_per_atom": 0.6, "centre_eV": -5.46, "lower_mark_eV": -6.0, "upper_mark_eV": -5.0}, "F 2p": {"electrons_per_atom": 5.7, "centre_eV": -3.01, "lower_mark_eV": -5.8, "upper_mark_eV": -0.8}}, "shares_within_0.3_eV_of_the_valence_band_top_percent": {"F 2p": 92, "the rest": 8}, "shares_within_0.3_eV_of_the_conduction_band_bottom_percent": {"F 2p": 1, "the rest": 99}, "shares_of_the_highest_filled_state_percent": {"F 2p": 92, "the rest": 8}, "shares_of_the_lowest_empty_state_percent": {"the rest": 100}}, "ground_state": {"method": "r²SCAN", "program": "our DFT code", "energy_above_hull_meV_per_atom": 0, "magnetic_order": "none"}, "notes_on_the_results": {"notes": ["The highest energy at which Cs 5p holds most of the states is −5.21 eV, with no empty range between that and the next filled states. The highest energy at which Rb 4p holds most of the states is −7.81 eV, and the next band begins 0.30 eV above that.", "The rest of the states lies in shells that aren't named, such as most elements' outer s, or in no orbital, as between the atoms. At the conduction-band bottom it is so large that the named shells are a poor description. Most metals' empty p shells aren't projected on, so their neighbours' counts and shares take in part of that weight."]}, "run_times": {"this_property": ["Our DFT code, r²SCAN single point with density of states (22 atoms, 45 k-points, 490-point k-mesh for the density of states): 24 s on 16 vCPUs (AMD EPYC)."]}}